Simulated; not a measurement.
{"formula": "RbBiGeS4", "space_group": "P2_1/c", "property": "relaxed structure and ground state", "method": {"name": "PBE+D3", "program": "dft", "in_general": "The crystal is relaxed with density functional theory in a plane-wave PAW code, using PBE+D3, with spin. That is PBE, a GGA functional, with the D3(BJ) correction for dispersion forces. DFT starts from a learned potential's guess (PET-MAD or PET-OMat) where that lies near the starting structure, and from the starting structure too where the guess goes far. A few collinear magnetic orders are tried wherever a moment survives, and the relaxation keeps the starting symmetry unless such an order lowers it. All this is at 0 K, for perfectly ordered crystals, without zero-point energy, spin–orbit coupling or a Hubbard U.", "caveats": ["Spin–orbit coupling, which is left out, may narrow this gap. In our tests on 266 insulators with bismuth, pooled over methods from PBE and r²SCAN to hybrids and G₀W₀, it took 0.45 eV off the gap in the median, and up to 1.7."]}, "values": {"volume_Å3_per_atom": 26.73, "density_g_per_cm3": 4.4, "formation_energy_eV_per_atom": -0.7, "band_gap_eV": 1.78, "least_direct_gap_eV": 1.83, "magnetic_order": "none"}, "structure": {"cell": {"a": 6.553, "b": 6.739, "c": 17.88, "beta": 108.58}, "sites": [["Rb", "4e", 0.2237, 0.2541, 0.4664], ["Bi", "4e", 0.2628, 0.2196, 0.222], ["Ge", "4e", 0.2936, 0.7304, 0.8401], ["S", "4e", 0.0878, 0.7601, 0.4169], ["S", "4e", 0.0805, 0.6727, 0.7163], ["S", "4e", 0.4663, 0.5135, 0.1369], ["S", "4e", 0.5008, 0.0002, 0.1453]], "relaxed_in": "PBE+D3", "starting_structure": "a measured one from the Crystallography Open Database", "before_relaxation": {"space_group": "P2_1/c", "cell": {"a": 6.586, "b": 6.856, "c": 17.981, "beta": 109.07}, "sites": [["Rb", "4e", 0.2097, 0.2431, 0.4646], ["Bi", "4e", 0.2653, 0.1829, 0.2193], ["Ge", "4e", 0.2988, 0.7263, 0.8437], ["S", "4e", 0.087, 0.7398, 0.4152], ["S", "4e", 0.0954, 0.6712, 0.719], ["S", "4e", 0.4796, 0.521, 0.1309], ["S", "4e", 0.4964, 0.0103, 0.1426]]}}, "measured": ["Measured at 153 K: a = 6.586 Å, b = 6.856 Å, c = 17.981 Å and β = 109.07° (Yao et al., Inorganic Chemistry, 2002; COD 4319064). The relaxed volume is 2.5% smaller. In the measured cell, the relaxed fractional coordinates put every atom within 0.26 Å of its measured place."], "notes_on_the_results": {"notes": ["Relaxed RbBiGeS₄: space group P2_1/c, 28 atoms in the primitive cell, 26.73 Å³ per atom, 4.40 g/cm³", "Neighbours: Rb has 8 S at 3.28 to 3.56 Å. Bi has 7 S at 2.80 to 3.05 Å. Ge has 4 S at 2.21 to 2.24 Å [GeS₄ tetrahedron, angles 102 to 116°]. S1 has 1 Ge at 2.21 Å, 1 Bi at 2.81 Å (Ge–S–Bi 87°) and 3 Rb (1 at 3.35, 1 at 3.49 and 1 at 3.56 Å). S2 has 1 Ge at 2.24 Å, 2 Bi at 2.89 and 2.90 Å and 1 Rb at 3.28 Å. S3 and S4 have 1 Ge at 2.22 to 2.23 Å, 2 Bi at 2.80 to 3.05 Å and 2 Rb at 3.46 to 3.55 Å. The shortest Bi–Ge distance is 3.44 Å and Rb–Ge 3.88 Å.", "Formation energy: −0.700 eV per atom, from bcc Rb (space group Im-3m), rhombohedral Bi (space group R-3m), Ge (space group Fd-3m) and orthorhombic S₈ (space group Fddd).", "Magnetism: no moments survive from a start with parallel spins.", "Band gap (PBE+D3): 1.78 eV, indirect, from a point near k = (0.12, 0.18, −0.34) to the zone-boundary point k = (0.5, 0, 0). The least direct gap is 1.83 eV, at the zone-boundary point k = (0.5, 0, 0). Spin–orbit coupling, which is left out, may narrow this gap. In our tests on 266 insulators with bismuth, pooled over methods from PBE and r²SCAN to hybrids and G₀W₀, it took 0.45 eV off the gap in the median, and up to 1.7. Here k is in the reciprocal axes of the conventional cell."]}, "run_times": {"this_calculation": ["PBE+D3 single point (28 atoms, 12 k-points, spin-polarised): 25 s on 4 vCPUs (AMD EPYC).", "PBE+D3 single point (28 atoms, 60 k-points): 15 s on 16 vCPUs (Intel Xeon).", "PBE+D3 relaxation (28 atoms, 12 k-points, 8 steps): 23 s on 16 vCPUs (AMD EPYC).", "PBE+D3 single point with band energies, 3 runs (28 atoms, 18 k-points): from 13 s (bands at 15 k-points) to 25 s (bands at 58 k-points) on 16 vCPUs (Intel Xeon), summing to 55 s.", "s-dftd3, D3 dispersion energies at several volumes (28 atoms): 1 s on 4 vCPUs (AMD EPYC).", "Together these used 27 vCPU-minutes."]}}